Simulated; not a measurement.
{"formula": "Ca3N2", "space_group": "C2/m", "property": "large polarons", "method": {"name": "r²SCAN, by Fröhlich's model and Feynman's solution of it, from the band masses, the Born charges and the vibrations at Γ", "program": "dft", "known_error": "In our tests on six simple semiconductors and halides, the electrons' coupling lay within 20% of the value that follows from measurements in five (listed by Devreese, arXiv:cond-mat/0004497) and was half of it in CuCl (whose measured phonon we took from memory), and holes, edges of d or f bands and compounds of Pb, Bi or Po weren't tested."}, "notes": ["Masses are in electron masses, at the polar phonons' energy from each band edge, and α is the Fröhlich coupling. The model leaves out short-range forces, which can trap a carrier whatever its α.", "Here k is in the reciprocal vectors of the cell that is given.", "The remaining notes are on the crystal's structure and ground state.", "A real form can lie above another if it is made at high pressure or temperature. DFT can also misrank two forms, as r²SCAN puts rutile above anatase, and hcp Co above bcc.", "The gap in r²SCAN is typically 20 to 30% too narrow, by our tests."], "caution": "The crystal's structure or ground state is in some doubt; see the notes after the results.", "values": {"electron_frohlich_coupling": 1.18, "electron_polaron_binding_meV": 63, "electron_polaron_mass_m_e": 0.39, "hole_frohlich_coupling": 2.89, "hole_polaron_binding_meV": 159, "hole_polaron_mass_m_e": 3.5, "mean_longitudinal_polar_phonon_meV": 53}, "structure": {"cell": {"a": 14.872, "b": 3.777, "c": 9.299, "beta": 100.51}, "sites": [["Ca", "2a", 0, 0, 0], ["Ca", "4i", 0.0302, 0, 0.6597], ["Ca", "4i", 0.2904, 0, 0.3791], ["Ca", "4i", 0.3278, 0, 0.0346], ["Ca", "4i", 0.3732, 0, 0.7216], ["N", "4i", 0.141, 0, 0.4881], ["N", "4i", 0.1825, 0, 0.1305], ["N", "4i", 0.4692, 0, 0.1885]], "relaxed_in": "r²SCAN", "starting_structure": "a calculated one from the Materials Project"}, "ground_state": {"method": "r²SCAN", "program": "dft", "energy_above_hull_meV_per_atom": 39, "magnetic_order": "none"}, "notes_on_the_results": {"notes": ["ε∞ is 5.62 and ε₀ is 19.6, and 1/ε∞ − 1/ε₀, as a mean over directions, is 0.127. The longitudinal polar modes that screen most lie between 22 and 70 meV. One mean stands for them only roughly.", "Electrons, at Γ: the conductivity mass is 0.32, and α uses ⟨√m⟩² = 0.32. Summed over the polar modes, α is 1.18, and with a mean phonon of 53 meV the length √(ħ/2mω) is 15.0 Å. The polaron is bound by 63.3 meV, and its mass is 0.39.", "Holes, at the zone-boundary point k = (1, 0, 0): the conductivity mass is 1.6, and α uses ⟨√m⟩² = 1.9. Summed over the polar modes, α is 2.89, and with a mean phonon of 53 meV the length √(ħ/2mω) is 6.1 Å. The polaron is bound by 159 meV, and its mass is 3.5. With the band's anisotropy, the coupling is taken to add to the polaron's mass as α = 3.57 would in a round band. By direction and band, the masses run from about 0.83 to 7.0 or more, so one mass stands for them only roughly.", "The remaining notes are on the crystal's structure and ground state.", "The crystal lies 39 meV per atom above another structure of this formula, one from the Materials Project in space group Ia-3."]}, "run_times": {"this_property": ["r²SCAN DFPT Γ-point phonons, permittivity and Born charges with their ground state (15 atoms, 60 k-points, further k-points of its own for the field's response): 45 s on 16 vCPUs (AMD EPYC).", "r²SCAN single point with band energies, 2 runs (15 atoms, 36 k-points, bands at 105 k-points): 9 to 14 s each on 16 vCPUs (AMD EPYC).", "Together these used 18 vCPU-minutes."]}}